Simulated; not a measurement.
{"material": "amorphous SiO₂/largely crystalline HfO₂ with an oxide layer of 75% Ac and 25% Pb", "family": "dipole layers between amorphous silica and largely crystalline hafnia", "design": {"dopant": "Pb", "codopant": "Ac", "share": 75}, "added_cations_1e14_per_cm2": {"Ac": 5.44, "Pb": 1.81}, "method": "Learned potentials made this structure. NEP89 quenched the two films, and PET-MAD relaxed them, and then, with every mass set to 25 u, melted the middle of the stack at 5000 K, held it at 3200 K for 4.5 ps, cooled it to 1400 K in 9 ps and then to 100 K, and relaxed it. r²SCAN at 500 eV (PAW, Γ point, dipole correction) then relaxed it for up to 12 steps, towards 0.12 eV/Å. Atoms tagged 0 stayed where the potentials put them, and those tagged 2 moved as one body. The undoped stacks' and crystalline oxides' values were calculated beforehand in the DFT code, with the same PAW files. A threshold shift is the vacuum step of a blank, which is the same stack with a layer of HfO₂, less this stack's.", "check_against_measurements": "This method missed its check: for six elements, differences between mean shifts were 0.32 V off, where 0.25 was allowed and predicting no change gives 0.44. That supports a large change's direction, and not its size. The other quantities are unchecked. No measured shift was compared for Ac. No measured shift was compared for Pb.", "limits": "There is no silicon channel, gate metal or fixed charge, and the layer was put at the interface by hand. The potentials have no explicit long-range electrostatics. PET-MAD's energies favour large dipoles more than r²SCAN's do, so it probably exaggerates differences between layers. The slab's free faces can set its gap. The melt's height is fixed by an assumed volume for each oxide, which the added thickness mostly repeats.", "note": "This is one small glass. Its step scatters from glass to glass by 0.6 to 1.2 V, depending on the layer, so only the mean of many is a prediction. A state's shares are as the DFT code divides it among the atoms, and another division would give other shares.", "zero_of_the_shifts": "The blank only adds HfO₂ to HfO₂, which should shift nothing, yet its vacuum step lies 0.26 ± 0.05 V from that of the stack with no layer, for an unknown cause. So the zero of these shifts is unsure by about that much, and those from the blank were mostly more negative than the measured ones.", "threshold_shift_of_all_cells_V": {"mean": -0.815, "standard_error": 0.072, "cells": 127, "mean_from_the_stack_with_no_layer": -0.549}, "r2SCAN": {"vacuum_step_hafnia_less_silica_eV": -0.519, "slab_gap_eV": 4.256, "highest_filled_state_shares": {"O": 0.9, "Si": 0.0, "Hf": 0.02, "Ac": 0.02, "Pb": 0.05}, "lowest_empty_state_shares": {"O": 0.4, "Si": 0.0, "Hf": 0.59, "Ac": 0.0, "Pb": 0.0}, "threshold_shift_V": -0.028, "largest_force_left_eV_per_angstrom": 0.297, "dopants": {"Ac": {"effective_coordination_number": 5.61, "oxygen_bond_angstrom": 2.53, "share_of_its_oxygens_on_Si": 0.36, "share_of_its_oxygens_on_Hf": 0.79}, "Pb": {"effective_coordination_number": 3.98, "oxygen_bond_angstrom": 2.39, "share_of_its_oxygens_on_Si": 0.56, "share_of_its_oxygens_on_Hf": 0.67}}, "Si_O_Si_bridges": 40, "oxygens_on_one_Si": 15, "O_O_bonds": 0}, "structure_from_the_learned_potentials": {"cell_angstrom": [10.5, 10.5, 30.0], "elements": "O O Si Si O O O O O Si O O O Si Si Si O O Si O Si O O Si O Si O Si O O O O O O O Si Si O Si O Si Si Si O O O Si Si O Si O O O O Si O O Si O O O O O O Si O O O O O Si O Hf O O O O Hf Hf Hf O O O O O Hf O Hf O Hf O O O O Hf Hf O O Hf O O O Hf Hf Hf O O O O Hf O O Hf O O Hf Hf O O O O O O O O Hf O Hf O O O O Hf O O O Hf Hf O Hf O O Hf O Ac O Pb O O Ac O Ac Ac O Ac Pb O O O O O Ac O", "tags": "0101110001010011111010110011101101100000001000010100000110111011010100112212122211112121211122221212111212221122211211221221111211121221222112121111111111111111111", "positions_angstrom": [[4.548, 9.423, 6.411], [9.928, 3.364, 9.563], [1.286, 8.733, 9.02], [0.851, 2.447, 9.935], [5.874, 2.499, 12.508], [3.676, 1.782, 11.058], [8.358, 1.677, 8.581], [8.595, 7.397, 7.874], [8.01, 4.345, 7.686], [4.832, 5.778, 10.254], [7.079, 8.586, 5.921], [0.545, 1.457, 11.167], [4.397, 6.359, 8.798], [4.321, 5.8, 7.301], [7.513, 7.287, 11.51], [2.614, 1.826, 17.378], [9.796, 9.788, 12.271], [10.269, 4.315, 11.954], [9.187, 4.328, 10.831], [0.946, 1.65, 8.563], [9.366, 7.071, 9.27], [2.76, 8.645, 8.332], [6.259, 1.463, 9.975], [7.959, 0.879, 15.526], [8.089, 6.135, 5.695], [7.242, 4.876, 6.342], [8.58, 7.902, 10.413], [3.664, 2.858, 9.894], [8.116, 6.151, 12.499], [6.336, 0.711, 5.439], [7.28, 8.698, 12.355], [3.751, 6.17, 11.369], [6.229, 2.314, 7.478], [6.237, 6.514, 10.748], [7.828, 3.43, 11.108], [0.662, 1.818, 6.952], [0.393, 9.435, 6.345], [3.767, 2.085, 8.413], [6.037, 2.273, 5.881], [2.039, 2.406, 6.376], [8.977, 3.139, 8.15], [6.831, 1.205, 8.479], [0.696, 10.385, 11.678], [0.237, 0.528, 6.046], [6.647, 10.227, 7.858], [4.456, 2.57, 5.74], [3.451, 2.866, 6.996], [8.232, 9.991, 12.712], [1.895, 8.942, 5.903], [3.546, 5.918, 12.97], [9.952, 2.892, 6.867], [6.951, 3.549, 5.369], [3.434, 4.455, 7.278], [9.718, 8.455, 5.752], [8.378, 7.651, 6.287], [6.541, 1.632, 15.46], [2.096, 3.459, 10.015], [3.227, 8.516, 6.758], [7.823, 0.856, 11.942], [2.516, 7.113, 13.408], [1.775, 10.36, 12.874], [3.613, 6.975, 6.431], [9.33, 1.712, 15.539], [4.735, 4.122, 10.073], [6.135, 9.835, 6.361], [9.037, 5.566, 9.806], [0.512, 7.299, 9.196], [3.095, 4.415, 13.318], [0.296, 9.447, 7.958], [5.799, 5.492, 6.735], [6.895, 2.039, 11.36], [1.258, 9.507, 10.431], [1.557, 0.273, 23.101], [5.392, 9.027, 22.622], [0.811, 7.341, 21.011], [0.189, 0.277, 24.574], [1.849, 5.666, 19.269], [9.394, 2.023, 24.201], [1.556, 7.273, 23.1], [9.394, 9.021, 24.204], [1.035, 9.03, 18.841], [3.571, 7.994, 15.832], [4.215, 0.446, 20.382], [3.888, 10.374, 14.463], [5.437, 7.276, 24.58], [4.915, 6.465, 15.828], [8.249, 0.273, 24.63], [0.352, 2.179, 20.312], [2.669, 2.023, 22.817], [9.803, 3.552, 16.5], [6.393, 5.032, 18.868], [0.981, 8.85, 15.47], [0.19, 7.276, 24.574], [8.249, 3.774, 24.628], [4.142, 9.022, 24.205], [6.806, 7.273, 23.106], [4.046, 2.452, 16.963], [0.142, 5.529, 22.617], [10.413, 9.13, 20.506], [7.917, 2.023, 22.818], [6.294, 7.359, 20.736], [3.69, 8.433, 19.649], [0.322, 5.395, 20.507], [1.557, 3.773, 23.1], [8.173, 3.859, 19.39], [8.248, 7.272, 24.631], [5.438, 0.275, 24.579], [7.918, 5.524, 22.817], [6.227, 9.421, 18.702], [2.639, 10.204, 19.396], [7.92, 9.022, 22.818], [5.438, 3.775, 24.58], [4.141, 5.523, 24.206], [0.384, 5.196, 16.514], [1.358, 0.192, 20.938], [4.142, 2.022, 24.207], [2.491, 8.928, 14.257], [4.124, 5.732, 17.532], [0.142, 9.028, 22.618], [5.391, 5.528, 22.623], [9.202, 5.674, 19.294], [0.189, 3.774, 24.572], [2.996, 3.774, 24.628], [9.551, 3.67, 20.84], [9.476, 0.603, 20.177], [5.494, 2.081, 20.505], [1.551, 3.749, 21.009], [6.806, 0.272, 23.107], [3.0, 0.157, 17.406], [8.756, 8.828, 19.439], [6.74, 0.272, 20.894], [2.997, 0.273, 24.629], [5.676, 3.631, 17.541], [0.142, 2.028, 22.615], [2.67, 9.024, 22.814], [6.764, 2.04, 18.804], [9.393, 5.523, 24.202], [6.805, 3.774, 23.106], [5.39, 2.029, 22.622], [7.839, 0.187, 19.062], [6.8, 3.563, 20.996], [2.996, 7.273, 24.627], [5.369, 9.113, 20.514], [2.669, 5.524, 22.816], [7.468, 7.121, 18.397], [1.409, 2.163, 16.353], [0.202, 0.051, 16.734], [1.973, 1.767, 18.916], [4.973, 6.194, 13.765], [3.476, 2.026, 13.3], [9.85, 2.75, 18.527], [4.157, 5.595, 20.123], [5.237, 10.025, 16.366], [8.065, 10.234, 14.324], [6.946, 4.302, 13.78], [10.346, 5.766, 13.664], [6.331, 7.678, 16.297], [7.94, 0.026, 16.966], [4.469, 3.34, 19.409], [7.936, 3.889, 17.264], [9.084, 4.27, 14.694], [1.71, 6.911, 17.32], [5.732, 4.565, 15.784]]}, "structure_after_r2SCAN": {"cell_angstrom": [10.5, 10.5, 30.0], "elements": "O O Si Si O O O O O Si O O O Si Si Si O O Si O Si O O Si O Si O Si O O O O O O O Si Si O Si O Si Si Si O O O Si Si O Si O O O O Si O O Si O O O O O O Si O O O O O Si O Hf O O O O Hf Hf Hf O O O O O Hf O Hf O Hf O O O O Hf Hf O O Hf O O O Hf Hf Hf O O O O Hf O O Hf O O Hf Hf O O O O O O O O Hf O Hf O O O O Hf O O O Hf Hf O Hf O O Hf O Ac O Pb O O Ac O Ac Ac O Ac Pb O O O O O Ac O", "tags": "0101110001010011111010110011101101100000001000010100000110111011010100112212122211112121211122221212111212221122211211221221111211121221222112121111111111111111111", "positions_angstrom": [[4.548, 9.423, 6.411], [9.946, 3.395, 9.516], [1.286, 8.733, 9.02], [0.866, 2.492, 9.92], [5.989, 2.524, 12.554], [3.704, 1.866, 11.092], [8.358, 1.677, 8.581], [8.595, 7.397, 7.874], [8.01, 4.345, 7.686], [4.89, 5.764, 10.226], [7.079, 8.586, 5.921], [0.565, 1.484, 11.136], [4.397, 6.359, 8.798], [4.321, 5.8, 7.301], [7.545, 7.309, 11.486], [3.267, 1.839, 17.143], [9.89, 9.844, 12.302], [10.316, 4.294, 11.864], [9.193, 4.376, 10.795], [0.946, 1.65, 8.563], [9.372, 7.093, 9.267], [2.76, 8.645, 8.332], [6.237, 1.475, 9.961], [8.498, 1.0, 15.488], [8.089, 6.135, 5.695], [7.242, 4.876, 6.342], [8.589, 7.956, 10.38], [3.693, 2.884, 9.89], [8.17, 6.112, 12.357], [6.336, 0.711, 5.439], [7.377, 8.713, 12.387], [3.774, 6.037, 11.327], [6.229, 2.314, 7.478], [6.242, 6.598, 10.697], [7.853, 3.433, 11.018], [0.662, 1.818, 6.952], [0.393, 9.435, 6.345], [3.767, 2.085, 8.413], [6.037, 2.273, 5.881], [2.039, 2.406, 6.376], [8.977, 3.139, 8.15], [6.831, 1.205, 8.479], [0.783, 10.435, 11.679], [0.237, 0.528, 6.046], [6.647, 10.227, 7.858], [4.456, 2.57, 5.74], [3.451, 2.866, 6.996], [8.313, 10.045, 12.662], [1.895, 8.942, 5.903], [3.561, 5.943, 12.934], [9.952, 2.892, 6.867], [6.951, 3.549, 5.369], [3.434, 4.455, 7.278], [9.718, 8.455, 5.752], [8.378, 7.651, 6.287], [7.2, 1.972, 15.658], [2.122, 3.494, 9.951], [3.227, 8.516, 6.758], [7.889, 0.852, 11.806], [2.776, 7.336, 13.246], [1.904, 10.466, 12.835], [3.613, 6.975, 6.431], [9.952, 1.643, 15.325], [4.823, 4.112, 9.986], [6.135, 9.835, 6.361], [9.035, 5.589, 9.753], [0.512, 7.299, 9.196], [2.663, 4.653, 13.331], [0.296, 9.447, 7.958], [5.799, 5.492, 6.735], [6.91, 2.054, 11.332], [1.285, 9.518, 10.424], [2.153, 0.283, 22.909], [5.988, 9.037, 22.43], [1.382, 7.35, 20.82], [0.785, 0.287, 24.382], [2.417, 5.652, 19.082], [9.99, 2.033, 24.009], [2.152, 7.283, 22.908], [9.99, 9.031, 24.012], [1.645, 9.096, 18.667], [4.105, 8.115, 15.515], [4.826, 0.464, 20.251], [4.254, 10.534, 14.263], [6.033, 7.286, 24.388], [5.374, 6.504, 15.666], [8.845, 0.282, 24.437], [0.986, 2.202, 20.11], [3.265, 2.033, 22.625], [10.52, 3.552, 16.311], [7.005, 4.93, 18.557], [1.452, 9.004, 15.48], [0.786, 7.286, 24.382], [8.845, 3.783, 24.436], [4.738, 9.032, 24.013], [7.402, 7.283, 22.914], [4.641, 2.494, 16.597], [0.738, 5.539, 22.424], [11.022, 9.147, 20.315], [8.513, 2.033, 22.626], [6.841, 7.336, 20.502], [4.236, 8.477, 19.501], [0.912, 5.405, 20.308], [2.153, 3.783, 22.908], [8.808, 3.87, 19.201], [8.844, 7.282, 24.438], [6.034, 0.285, 24.386], [8.514, 5.534, 22.625], [6.779, 9.412, 18.488], [3.272, 10.259, 19.217], [8.516, 9.032, 22.626], [6.034, 3.785, 24.388], [4.737, 5.532, 24.014], [1.015, 5.236, 16.253], [1.976, 0.226, 20.751], [4.738, 2.032, 24.015], [2.851, 9.091, 14.142], [4.58, 6.15, 17.419], [0.738, 9.037, 22.425], [5.987, 5.538, 22.43], [9.785, 5.696, 19.111], [0.785, 3.784, 24.38], [3.592, 3.784, 24.436], [10.152, 3.666, 20.674], [10.098, 0.61, 19.96], [6.167, 2.05, 20.299], [2.172, 3.753, 20.824], [7.402, 0.282, 22.914], [3.673, 0.19, 17.228], [9.372, 8.78, 19.249], [7.352, 0.235, 20.719], [3.593, 0.283, 24.436], [6.476, 3.371, 17.246], [0.738, 2.038, 22.423], [3.266, 9.033, 22.622], [7.521, 1.998, 18.68], [9.989, 5.533, 24.01], [7.401, 3.783, 22.914], [5.986, 2.038, 22.43], [8.442, 0.107, 18.915], [7.36, 3.613, 20.808], [3.592, 7.283, 24.435], [5.933, 9.094, 20.312], [3.265, 5.533, 22.624], [7.994, 7.089, 18.146], [2.057, 2.155, 16.087], [0.72, 0.151, 16.757], [2.611, 1.814, 18.677], [5.002, 5.869, 13.704], [3.51, 2.179, 13.384], [10.587, 2.835, 18.358], [4.787, 5.487, 19.849], [5.806, 9.976, 16.026], [8.096, 10.432, 14.252], [7.487, 4.191, 13.757], [10.938, 5.712, 13.575], [6.856, 7.698, 15.995], [8.54, 0.036, 16.824], [5.176, 3.185, 19.053], [8.662, 3.829, 17.082], [9.694, 4.178, 14.567], [2.278, 7.034, 17.191], [6.353, 4.709, 15.77]]}, "run_times": ["melt and quench of 2 cells with the learned potential PET-MAD, 64 runs (163 atoms): 2,033 to 6,212 s each on 4 vCPUs (AMD EPYC, Intel Xeon).", "r²SCAN relaxation, 128 runs (163 atoms): 341 to 1,994 s each on 16 vCPUs (AMD EPYC, Intel Xeon).", "HSE06 single point, 4 runs (163 atoms): 802 to 1,280 s each on 16 vCPUs (AMD EPYC, Intel Xeon)."]}